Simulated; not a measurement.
{"property": "core-level binding energies and their shifts (XPS)", "surface": "chlorinated α-Al₂O₃(0001), with 5.1 terminal Cl and 5.1 bridging OH per nm²", "species": "What this step leaves on the surface.", "step": "First ligand exchange, on chlorinated α-Al₂O₃(0001), with 5.1 terminal Cl and 5.1 bridging OH per nm²: Hf(NEtMe)₄ binds at O–H and loses NEtMe as HNEtMe", "equation": "O–H* + Hf(NEtMe)₄ → O–Hf(NEtMe)₃* + HNEtMe", "notation": "A star marks what is bound to the surface. NEtMe is ethylmethylamido.", "molecules": ["Hf(NEtMe)₄, tetrakis(ethylmethylamido)hafnium (TEMAH)", "HNEtMe, ethylmethylamine"], "structure_from": "r²SCAN+rVV10 in our DFT code relaxed it, after a search with a learned potential. In that functional the step's energy is -1.17 eV, where a negative one is downhill. That doesn't show that the step occurs, and the product may have lower forms.", "series": ["Core levels after a step on several surfaces: Hf(NEtMe)₄ binds at X–H and loses NEtMe as HNEtMe, changing the surface", "Core levels after a step on chlorinated α-Al₂O₃(0001), with 5.1 terminal Cl and 5.1 bridging OH per nm²: HfL₄ binds at O–H and loses L as HL, changing the ligand L"], "slab": "The slab was cut from the bulk crystal, with 4 Al–O₃–Al layers, of which the lowest is held. One HCl was split at each outer Al. Its back has the same ending, which is held too. Here its cell has 14 Cl, 56 Al, 84 O, 37 H, Hf, 9 C and 3 N in all, on 1.37 nm², which makes 0.73 of the added species per nm².", "definition": "A binding energy is the energy that takes one electron out of that atom's core shell, with the other electrons relaxed and the nuclei held, as in the main line of an X-ray photoelectron spectrum (XPS). It counts from the clean face's vacuum level, with the substrate's own lines held where they are on the clean face, as spectra are aligned in practice. A measured spectrum counts from the sample's Fermi level, and so lies several eV lower, so it's the distances between the lines here, the substrate's included, that compare with one. A shift is this line less the other, so that a positive one is a higher binding energy. Its initial-state part is the change in the depth of the shell's Kohn–Sham level without a hole, and its final-state part is the rest, which is negative where the hole is better screened. Satellites, multiplets and vibrations are left out.", "method": "Plane-wave PAW DFT in VASP 6.6.1, in r²SCAN, HSE06 and PBEsol, all on that one structure, with a cutoff of 450 eV, real-space projectors, Gaussian smearing of 0.05 eV, the Γ point, and the Coulomb kernel cut off across the vacuum. The PAW files are Cl_GW, Al_GW, O, H, Hf_sv_GW, C and N_GW. Each energy is the difference of two self-consistent total energies, with and without the hole (ΔSCF). The hole is spherical and has no spin, and the rest of the core is frozen. The runs have no spin. The electron leaves the slab. Our own classical correction turns the thin slab, with a hole in every cell, into a thick solid with one hole. It treats the hole as a charge in a layered dielectric (after Komsa and Pasquarello, Phys. Rev. Lett. 110, 095505, 2013), whose permittivity is the slab's own answer to a field in r²SCAN. With a hole the bands' fillings are held, with few or no empty bands, so VASP's warnings of too few bands and of their order are expected. The energy is minimised until a step gains under 3 meV, or for at most 16 steps (twice, if those still gain over 30), in PBEsol from the ground state's orbitals, and then in each other functional from the last one's. That aims at the state which grows out of the ground state, though where the hole pulls an empty level down, electrons can drift into it. Charges are Bader's, from critic2, and count the hole's own. They're only a rough guide to a shift, since a hole makes its atom's basin swell, and the border between two atoms of one element moves easily. So a species' gain of Bader electrons overstates what the hole draws from the slab, most of all where its atom is bonded to the surface. A bond here is a distance within about 0.4 Å of the sum of two covalent radii.", "scale": "The calculation gives only differences, so each functional is made to match one measured line of each element, which no shift depends on: Hf 4f7/2 at 14.2 eV from the Fermi level in hafnium (as given by the X-Ray Data Booklet), with HSE06 made to match r²SCAN on HfCl4 gas instead; N 1s at 405.52 eV in NH3 gas (as given by Jana and Herbert, 2023); C 1s at 290.84 eV in CH4 gas (as given by Wang and Chong, 2025); O 1s at 539.9 eV in H2O gas (as given by Ozaki et al., 2016); Al 2p3/2 at 72.7 eV from the Fermi level in aluminium (as given by Preobrajenski et al., 2021), with HSE06 made to match r²SCAN on AlCl3 gas instead; Cl 2p3/2 at 207.39 eV in HCl gas (as given by Beach, 1985). ", "known_errors": "Our lab check was on OH, water and small molecules on oxides, half of them on TiO₂. r²SCAN missed 14 measured shifts between two lines of one element in one sample by 0.30 eV on average, or 11% of their mean size (HSE06 by 0.31 eV and PBEsol by 0.29 eV), and by 1.1 at most, and had the right sign in 14 of the 14 of 0.2 eV or more. It missed 4 distances between lines of unlike elements by 0.34 eV on average, or 0.16% (HSE06 by 0.26 eV and PBEsol by 0.53 eV), and by 0.5 at most. That met our own marks. It had no case like this one, with such a species on this sort of substrate, so these values' errors may be larger. A transition metal's own line in a compound is less sure: r²SCAN missed 6 measured shifts of Ti, Cr, Fe and Co between gases by 0.45 eV on average, or 18% (HSE06 by 0.30 eV). The scale of Hf and Al is set in a metallic crystal, and carries over to other materials less well. On such scales r²SCAN's binding energies of gases were off from measurements by -0.1 to +0.1 eV for Sn, -1.2 to -0.3 eV for Ti, -1.1 to -0.3 eV for Cr, +0.3 to +0.4 eV for Fe and +0.2 to +0.9 eV for Co (at most 0.3%), and no other element was tested. A distance between such a line and another element's has that error too, and shifts between like compounds should be surer. On the molecules by which we chose the PAW files, r²SCAN's shifts differed on average from those of all-electron PySCF, whose whole core relaxes, by 0.04 eV for Hf (2%; 3 molecules; 0.25 eV in the final-state part alone), 0.04 eV for N (1%; 8 molecules; 0.02 eV in the final-state part alone), 0.05 eV for C (1%; 10 molecules; 0.03 eV in the final-state part alone), 0.03 eV for O (2%; 8 molecules; 0.05 eV in the final-state part alone), 0.15 eV for Al (6%; 6 molecules; 0.09 eV in the final-state part alone) and 0.09 eV for Cl (3%; 7 molecules; 0.03 eV in the final-state part alone). In tests on a few insulators and semiconductors, a line moved by 0.03 eV on average and 0.16 at most with the holes twice as far apart, at the same coverage (21 holes, in PBEsol); by 0.03 eV on average and 0.10 at most with a thicker slab (9 holes, in PBEsol); by 0.01 eV on average and 0.08 at most with a finer k-mesh (15 holes, in PBEsol); by 0.03 eV on average and 0.13 at most with a cutoff of 600 eV and exact projectors (9 holes, in r²SCAN). Between our thin slabs of one compound, the distance of the substrate's own lines from each other varies by up to about 0.4 eV (0.7 in SrTiO₃). No shift of a surface species from a free molecule was checked against measurements, and such a one also has the error of the face's vacuum level. The lines are for this coverage, and include the field of the species in the other cells. In three PBEsol tests outside metals, a quarter of the coverage moved a line by 0.14 to 0.37 eV, or 14 to 27% of the species' change to the vacuum level. A line also depends on its structure: bonds 0.02 Å shorter moved one molecule's Hf 4f by 0.22 eV.", "doubts_on_the_structure": ["Each line's atom is described by its bonds in the structure that was used."], "not_calculated": "The lines of 1 further sort of atom in or beside the species.", "substrate": {"about": "Its own lines are of a hole on one atom near the clean slab's middle, which is only 6 Å under its outermost atoms, moved by their initial-state shifts to the mean of that element's atoms there.", "binding_energy_eV": {"Al 2p3/2": {"r²SCAN": 81.35, "HSE06": 81.29, "PBEsol": 80.93}, "O 1s": {"r²SCAN": 538.12, "HSE06": 538.08, "PBEsol": 538.04}}, "electronic_permittivity_in_the_slab's_middle_in_r²SCAN": 3.1, "change_of_the_vacuum_level_from_the_clean_face's_in_r²SCAN_eV": -1.83}, "lines": [{"line": "Hf 4f7/2", "atom": "Hf1", "which_is": "Hf in C9H24HfN3, bonded to 3 N, and to 2 Cl and O of the surface", "atoms_like_it_with_itself": 1, "bond_lengths_ang": {"N": [1.99, 2.3, 2.33], "surface Cl": [2.48, 2.48], "surface O": [2.55]}, "height_over_the_clean_face's_outermost_heavy_atom_ang": 0.0, "binding_energy_eV": {"r²SCAN": 23.7, "HSE06": 23.75, "PBEsol": 23.2}, "shifts": [{"from": "free Hf(NEtMe)4's Hf bonded to 4 N", "eV": {"r²SCAN": 3.57, "HSE06": 3.62, "PBEsol": 3.34}, "initial-state_part_in_r²SCAN_eV": 4.44, "final-state_part_in_r²SCAN_eV": -0.87}], "in_r²SCAN": {"bader_charge_without_and_with_the_hole_e": [2.41, 2.38], "species'_gain_of_bader_electrons_with_the_hole": 0.44, "correction_for_the_hole's_images_already_included_eV": 2.82}}, {"line": "N 1s", "atom": "N2", "which_is": "N in C9H24HfN3, bonded to 2 C and Hf, and to Al of the surface", "atoms_like_it_with_itself": 2, "bond_lengths_ang": {"C": [1.48, 1.51], "Hf": [2.3], "surface Al": [1.91]}, "height_over_the_clean_face's_outermost_heavy_atom_ang": -0.2, "binding_energy_eV": {"r²SCAN": 405.29, "HSE06": 405.41, "PBEsol": 405.31}, "shifts": [{"from": "free Hf(NEtMe)4's N bonded to 2 C and Hf", "eV": {"r²SCAN": 2.54, "HSE06": 2.59, "PBEsol": 2.37}, "initial-state_part_in_r²SCAN_eV": 3.29, "final-state_part_in_r²SCAN_eV": -0.75}], "in_r²SCAN": {"bader_charge_without_and_with_the_hole_e": [-1.45, -1.29], "species'_gain_of_bader_electrons_with_the_hole": 0.21, "range_of_the_like_atoms'_initial-state_shifts_from_this_one_eV": [0.0, 0.17], "correction_for_the_hole's_images_already_included_eV": 2.76}}, {"line": "C 1s", "atom": "C3", "which_is": "C in C9H24HfN3, bonded to 3 H and N", "atoms_like_it_with_itself": 3, "bond_lengths_ang": {"H": [1.09, 1.09, 1.09], "N": [1.48]}, "height_over_the_clean_face's_outermost_heavy_atom_ang": -0.1, "binding_energy_eV": {"r²SCAN": 292.17, "HSE06": 292.22, "PBEsol": 291.99}, "shifts": [{"from": "free Hf(NEtMe)4's C bonded to 3 H and N (the mean of 4 such atoms, at 290.79 eV in r²SCAN, which lie from 290.73 to 290.92)", "eV": {"r²SCAN": 1.38, "HSE06": 1.4, "PBEsol": 1.23}, "initial-state_part_in_r²SCAN_eV": 2.42, "final-state_part_in_r²SCAN_eV": -1.04}], "in_r²SCAN": {"bader_charge_without_and_with_the_hole_e": [0.29, -0.83], "species'_gain_of_bader_electrons_with_the_hole": 0.17, "range_of_the_like_atoms'_initial-state_shifts_from_this_one_eV": [-0.27, 0.0], "correction_for_the_hole's_images_already_included_eV": 2.75}}, {"line": "N 1s", "atom": "N4", "which_is": "N in C9H24HfN3, bonded to 2 C and Hf", "atoms_like_it_with_itself": 1, "bond_lengths_ang": {"C": [1.45, 1.48], "Hf": [1.99]}, "height_over_the_clean_face's_outermost_heavy_atom_ang": 2.0, "binding_energy_eV": {"r²SCAN": 404.82, "HSE06": 404.87, "PBEsol": 404.89}, "shifts": [{"from": "free Hf(NEtMe)4's N bonded to 2 C and Hf", "eV": {"r²SCAN": 2.07, "HSE06": 2.06, "PBEsol": 1.96}, "initial-state_part_in_r²SCAN_eV": 2.98, "final-state_part_in_r²SCAN_eV": -0.91}], "in_r²SCAN": {"bader_charge_without_and_with_the_hole_e": [-1.25, -1.18], "species'_gain_of_bader_electrons_with_the_hole": 0.22, "correction_for_the_hole's_images_already_included_eV": 2.93}}, {"line": "C 1s", "atom": "C5", "which_is": "C in C9H24HfN3, bonded to 2 H, N and C", "atoms_like_it_with_itself": 3, "bond_lengths_ang": {"H": [1.09, 1.1], "N": [1.48], "C": [1.52]}, "height_over_the_clean_face's_outermost_heavy_atom_ang": 2.8, "binding_energy_eV": {"r²SCAN": 292.3, "HSE06": 292.33, "PBEsol": 292.21}, "shifts": [{"from": "free Hf(NEtMe)4's C bonded to 2 H, N and C", "eV": {"r²SCAN": 1.48, "HSE06": 1.47, "PBEsol": 1.38}, "initial-state_part_in_r²SCAN_eV": 2.33, "final-state_part_in_r²SCAN_eV": -0.85}], "in_r²SCAN": {"bader_charge_without_and_with_the_hole_e": [0.34, -0.77], "species'_gain_of_bader_electrons_with_the_hole": 0.15, "range_of_the_like_atoms'_initial-state_shifts_from_this_one_eV": [-0.08, 0.17], "correction_for_the_hole's_images_already_included_eV": 3.04}}, {"line": "C 1s", "atom": "C6", "which_is": "C in C9H24HfN3, bonded to 3 H and C", "atoms_like_it_with_itself": 3, "bond_lengths_ang": {"H": [1.09, 1.09, 1.09], "C": [1.52]}, "height_over_the_clean_face's_outermost_heavy_atom_ang": 1.1, "binding_energy_eV": {"r²SCAN": 291.24, "HSE06": 291.27, "PBEsol": 291.12}, "shifts": [{"from": "free Hf(NEtMe)4's C bonded to 3 H and C", "eV": {"r²SCAN": 1.14, "HSE06": 1.15, "PBEsol": 1.02}, "initial-state_part_in_r²SCAN_eV": 2.01, "final-state_part_in_r²SCAN_eV": -0.87}], "in_r²SCAN": {"bader_charge_without_and_with_the_hole_e": [0.13, -1.09], "species'_gain_of_bader_electrons_with_the_hole": 0.12, "range_of_the_like_atoms'_initial-state_shifts_from_this_one_eV": [-0.05, 0.04], "correction_for_the_hole's_images_already_included_eV": 2.85}}, {"line": "O 1s", "atom": "O7", "which_is": "surface O bonded to 3 Al, and to Hf of the species", "atoms_like_it_with_itself": 1, "bond_lengths_ang": {"Al": [1.78, 1.87, 2.26], "species Hf": [2.55]}, "height_over_the_clean_face's_outermost_heavy_atom_ang": -2.4, "binding_energy_eV": {"r²SCAN": 537.81, "HSE06": 537.78, "PBEsol": 537.72}, "shifts": [{"from": "the substrate's own line", "eV": {"r²SCAN": -0.31, "HSE06": -0.3, "PBEsol": -0.32}, "initial-state_part_in_r²SCAN_eV": 0.18, "final-state_part_in_r²SCAN_eV": -0.49}], "in_r²SCAN": {"bader_charge_without_and_with_the_hole_e": [-1.63, -0.94], "correction_for_the_hole's_images_already_included_eV": 2.65}}, {"line": "Al 2p3/2", "atom": "Al8", "which_is": "surface Al bonded to 3 O, and to N of the species", "atoms_like_it_with_itself": 2, "bond_lengths_ang": {"O": [1.75, 1.76, 1.78], "species N": [1.91]}, "height_over_the_clean_face's_outermost_heavy_atom_ang": -2.1, "binding_energy_eV": {"r²SCAN": 80.62, "HSE06": 80.6, "PBEsol": 80.3}, "shifts": [{"from": "the substrate's own line", "eV": {"r²SCAN": -0.73, "HSE06": -0.7, "PBEsol": -0.63}, "initial-state_part_in_r²SCAN_eV": -0.75, "final-state_part_in_r²SCAN_eV": 0.02}], "in_r²SCAN": {"bader_charge_without_and_with_the_hole_e": [2.46, 2.88], "range_of_the_like_atoms'_initial-state_shifts_from_this_one_eV": [0.0, 0.33], "correction_for_the_hole's_images_already_included_eV": 2.65}}, {"line": "Cl 2p3/2", "atom": "Cl9", "which_is": "surface Cl bonded to Hf of the species", "atoms_like_it_with_itself": 1, "bond_lengths_ang": {"species Hf": [2.48]}, "hydrogen_bonds": ["accepted from O, 2.21 Å from the H"], "height_over_the_clean_face's_outermost_heavy_atom_ang": 0.0, "binding_energy_eV": {"r²SCAN": 205.14, "HSE06": 205.16, "PBEsol": 205.09}, "in_r²SCAN": {"bader_charge_without_and_with_the_hole_e": [-0.67, 0.01], "correction_for_the_hole's_images_already_included_eV": 2.77}}, {"line": "Cl 2p3/2", "atom": "Cl10", "which_is": "surface Cl bonded to Al, and to Hf of the species", "atoms_like_it_with_itself": 1, "bond_lengths_ang": {"Al": [2.59], "species Hf": [2.48]}, "hydrogen_bonds": ["accepted from O, 2.20 Å from the H"], "height_over_the_clean_face's_outermost_heavy_atom_ang": -0.2, "binding_energy_eV": {"r²SCAN": 205.55, "HSE06": 205.57, "PBEsol": 205.48}, "in_r²SCAN": {"bader_charge_without_and_with_the_hole_e": [-0.71, -0.02], "correction_for_the_hole's_images_already_included_eV": 2.75}}], "agreement_of_the_functionals": {"shifts_whose_sign_they_agree_on": 8, "shifts_whose_sign_they_disagree_on": 0, "their_mean_span": "0.14 eV, or 9% of the shifts' mean size"}, "clean_face's_top_atoms'_binding_energies_in_r²SCAN_eV": ["Cl bonded to Al, 0.0 Å deep: 205.65", "Al bonded to 3 O and Cl, 2.1 Å deep: 81.21", "O bonded to H and 3 Al, 2.6 Å deep: 540.58", "Al bonded to 6 O, 3.6 Å deep: 81.09", "O bonded to 3 Al, 2.8 Å deep: 537.76"], "structure": {"about": "In Å, with z along the outward normal. The atoms with lines are numbered, and the rest of the species and the slab's nearest atoms follow.", "cell_ang": [[12.576, 0.0, 0.0], [-6.288, 10.891, 0.0], [0.0, 0.0, 27.0]], "atoms": ["Hf1 0.00 0.00 0.00", "N2 0.74 2.16 -0.25", "C3 -2.76 0.80 -0.09", "N4 -0.19 0.19 1.98", "C5 0.49 -0.87 2.76", "C6 1.95 3.97 1.11", "O7 -0.27 0.75 -2.42", "Al8 0.98 1.99 -2.13", "Cl9 2.45 -0.36 0.02", "Cl10 0.13 -2.47 -0.23", "C 1.89 2.52 0.67", "C -0.38 3.11 -0.05", "H 2.02 4.68 0.29", "H 1.10 4.26 1.72", "H 2.86 4.09 1.71", "H 1.83 1.89 1.56", "H 2.82 2.24 0.17", "H -1.16 2.91 -0.77", "H -0.81 3.05 0.95", "H -0.06 4.14 -0.20", "C 1.66 -0.36 3.60", "C -0.77 1.19 2.86", "H 1.35 0.35 4.36", "H 2.42 0.10 2.96", "H 2.13 -1.21 4.11", "H 0.86 -1.64 2.09", "H -0.26 -1.34 3.41", "H -1.47 1.84 2.34", "H -0.01 1.83 3.31", "H -1.32 0.70 3.67", "C -2.75 -2.87 0.82", "C -2.99 -1.38 0.76", "N -2.24 -0.57 -0.27", "H -3.54 -3.32 1.41", "H -1.80 -3.13 1.27", "H -2.78 -3.34 -0.17", "H -2.76 -0.93 1.74", "H -4.06 -1.19 0.59", "H -2.60 1.14 0.94", "H -3.84 0.86 -0.26", "H -2.29 1.48 -0.79", "O 2.50 1.39 -2.77", "O 0.72 3.58 -2.82", "Al 0.10 -0.67 -3.57", "Al -2.46 -1.03 -2.10", "O -2.01 2.94 -2.78", "H 0.05 -3.86 -1.93", "H 3.62 -0.71 -1.82", "Al -1.80 1.45 -3.93", "O -2.91 0.45 -2.86", "H 2.73 3.92 -1.87", "H -4.45 -2.30 -1.81", "Al 2.03 -2.75 -1.96", "H -5.36 2.37 -1.87", "O -1.10 -1.77 -2.84", "O 1.66 -1.19 -2.78", "Al -3.48 3.62 -2.14", "Cl -3.76 3.76 -0.05", "O -1.33 -0.10 -4.90", "O 1.12 0.35 -4.85", "O -3.83 -2.20 -2.55", "Cl 4.91 5.00 -0.03", "O 0.64 -3.79 -2.70", "Cl -5.95 -3.90 -0.03", "Cl -6.72 0.71 -0.04"]}, "run_times": ["the ground state of a slab in VASP, in PBEsol and then r²SCAN and then HSE06, with its answer to a field (204 atoms): 2,795 s on 16 vCPUs (AMD EPYC).", "a core hole of a slab in VASP, in PBEsol and then r²SCAN and then HSE06, 10 runs (204 atoms): 1,841 to 3,358 s each on 16 vCPUs (AMD EPYC, Intel Xeon)."]}